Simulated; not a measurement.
{"formula": "Rb2SnTe5", "space_group": "I4/mcm", "property": "surface energy and band edges", "of": {"face": "(1 0 1)", "terminations": ["Te, with RbSn at 0.48 Å beneath it as cut", "Te, with RbTe at 0.30 Å beneath it as cut"]}, "method": {"name": "r²SCAN+rVV10 on a slab, with HSE06 for the band edges that are marked so", "program": "dft", "known_error": "We haven't tested such a face's values against measurement."}, "notes": ["The surface stress is rough: in our test on one face of a metal, it went from 0.8 to 1.9 N/m with the mesh and the thickness.", "The cut breaks 13.0 Rb–Te (3.65 to 4.34 Å), 1.3 Sn–Te (2.79 Å) and 1.3 Te–Te (3.04 Å) bonds per nm², for the two new faces together.", "The slab's two sides differ, so its energy and stress are their means, and any pair of numbers is in the order of the terminations.", "The slab is bare and stoichiometric. A learned potential (PET-OMat) chose its cut and starting positions, from which r²SCAN+rVV10 relaxed it, with its middle held. A reconstruction may have been missed.", "The values leave out spin–orbit coupling.", "The remaining notes are on the crystal's structure and ground state.", "Without spin–orbit coupling, a narrow gap in r²SCAN+rVV10 of a compound of Sb, Te, Hg or Tl can be too wide as well as too narrow."], "caution": "Some of these results are doubtful; see the notes after them.", "values": {"mean_surface_energy_J_per_m2": 0.4, "ionisation_energy_eV": null, "electron_affinity_eV": null, "mean_tensile_surface_stress_averaged_over_directions_N_per_m": 0.0, "outer_atoms_move_out_from_slab_middle_A": [{"Te": -0.03}, {"Te": 0.13}]}, "structure": {"cell": {"a": 8.676, "c": 15.517}, "sites": [["Rb", "4a", 0, 0, 0.25], ["Rb", "4c", 0, 0, 0], ["Sn", "4b", 0, 0.5, 0.25], ["Te", "4d", 0, 0.5, 0], ["Te", "16l", 0.1769, 0.6769, 0.1369]], "relaxed_in": "r²SCAN+rVV10", "starting_structure": "a calculated one from the Materials Project", "slab": {"atoms": 48, "thickness_A": 22.7, "surface_cell": {"a": 8.68, "b": 9.89, "gamma": 116.0}}}, "ground_state": {"method": "r²SCAN+rVV10", "program": "dft", "energy_above_hull_meV_per_atom": 0, "magnetic_order": "none"}, "notes_on_the_results": {"notes": ["Once relaxed, the slab seems to have an electric field inside, which tilts its levels from one face to the other. So its levels are unreliable, and aren't given as values.", "Relaxing forms new Sn–Te bonds of 3.04 Å in place of severed ones.", "It moves Sn atoms by up to 1.2 Å, so the values are of a face that has rearranged, and may no longer end as it was cut.", "The slab has next to no gap, because its faces have states of their own or charge passes between them. Moments or a larger reconstruction could open a gap and lower the energy.", "Another cut of this face gives 0.43 J/m².", "Another cut of this face, which the learned potential puts about as low or lower, wasn't calculated to the end or failed a check.", "The remaining notes are on the crystal's structure and ground state.", "The crystal's relaxation began in space group I4cm with 16 atoms in the primitive cell, and ended within 0.03 Å of the higher symmetry of space group I4/mcm."]}, "run_times": {"this_property": ["The learned potential PET-OMat, first guess at the structure, which DFT may not use (16 atoms): 11 s on 4 vCPUs (Intel Xeon).", "The learned potential PET-OMat, screening and relaxations of candidate slabs, 3 runs (at most 128 atoms): from 51 s (1 face) to 9.7 min (12 faces) on 16 vCPUs, summing to 12 min.", "r²SCAN+rVV10 relaxation in a fixed cell, 11 runs (cell with vacuum): from 51 s (32 atoms, 9 k-points, 6 steps) to 6.4 min (64 atoms, 6 k-points, 17 steps) on 16 vCPUs (AMD EPYC), summing to 28 min.", "r²SCAN+rVV10 single point, 22 runs: from 15 s (32 atoms, 4 k-points, cell with vacuum) to 5.6 min (48 atoms, 42 k-points, cell with vacuum) on 16 vCPUs, summing to 30 min.", "r²SCAN+rVV10 single point, 3 runs (16 atoms): from 28 s (64 k-points) to 52 s (60 k-points) on 4 vCPUs, summing to 1.9 min.", "r²SCAN+rVV10 single point with band energies, 5 runs (cell with vacuum): from 1.9 min (48 atoms, 9 k-points, bands at 14 k-points) to 8.9 min (96 atoms, 8 k-points, bands at 17 k-points) on 16 vCPUs, summing to 22 min.", "r²SCAN+rVV10 single point with band energies, 2 runs (16 atoms, bands at 1 k-point): 17 s (3×3×3 k-mesh) and 18 s (32 k-points) on 4 vCPUs (AMD EPYC).", "HSE06 single point with band energies (16 atoms, 3×3×3 k-mesh, bands at 5 k-points): 49 s on 16 vCPUs (AMD EPYC).", "HSE06 single point, 5 runs (cell with vacuum): from 94 s (32 atoms, 4 k-points) to 4.4 min (48 atoms, 4 k-points) on 16 vCPUs (AMD EPYC), summing to 14 min.", "Together these used 29 vCPU-hours.", "These runs were for 6 cuts of its faces together."]}}